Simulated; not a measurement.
{"formula": "SrTiO3", "space_group": "P2_1/m", "property": "surface energy and band edges", "of": {"face": "(1 1 -1)", "termination": "O, with 2 O at 0.28 Å beneath it as cut"}, "method": {"name": "r²SCAN on a slab, with HSE06 for the band edges that are marked so", "program": "dft", "known_error": "In our tests on ten faces, ionisation energies were on average 0.4 eV off in HSE06 and 0.8 in r²SCAN, and up to 1.1 and 1.7 too low (MgO), and seven faces' affinities 0.3 and 0.4 eV off on average, and up to 0.9 and 1.2; the surface energy is untested."}, "notes": ["The cut breaks 7.7 Sr–O (2.49 to 2.52 Å) and 3.8 Ti–O (2.01 Å) bonds per nm², for the two new faces together.", "The slab is bare and stoichiometric. A learned potential (PET-OMat) chose its cut and starting positions, from which r²SCAN relaxed it, with its middle held. A reconstruction may have been missed.", "The remaining notes are on the crystal's structure and ground state.", "In a wide-gap oxide of Ti, V, Nb, Ta, Mo or W, the gap in r²SCAN is typically 0 to 15% below the measured edge of absorption, by our tests."], "caution": "The crystal's structure or ground state is in some doubt; see the notes after the results.", "structure": {"cell": {"a": 5.807, "b": 3.863, "c": 7.85, "beta": 111.88}, "sites": [["Sr", "2e", 0.0531, 0.25, 0.3073], ["Ti", "2e", 0.4811, 0.25, 0.8385], ["O", "2e", 0.1928, 0.25, 0.6422], ["O", "2e", 0.5648, 0.25, 0.1097], ["O", "2e", 0.7456, 0.25, 0.7814]], "relaxed_in": "r²SCAN", "starting_structure": "a calculated one from the Open Quantum Materials Database", "slab": {"atoms": 60, "thickness_A": 18.9, "surface_cell": {"a": 6.97, "b": 7.83, "gamma": 72.2}}}, "values": {"surface_energy_J_per_m2": 0.64, "ionisation_energy_eV": 6.41, "electron_affinity_eV": 1.92, "ionisation_energy_hse06_eV": 7.16, "electron_affinity_hse06_eV": 1.37, "gap_at_face_eV": 4.49, "tensile_surface_stress_averaged_over_directions_N_per_m": 0.9, "outer_atoms_move_out_from_slab_middle_A": {"O": -0.14}}, "measured": ["Measured on SrTiO3 (Pm-3m): electron affinity 3.9 eV.", "Measured on SrTiO3 (perovskite, Pm-3m): electron affinity 4.1 eV.", "Measured on SrTiO3 (cubic perovskite, Pm-3m): ionisation energy 7.5 eV ((001) face, photoelectron spectroscopy)."], "ground_state": {"method": "r²SCAN", "program": "dft", "energy_above_hull_meV_per_atom": 82, "magnetic_order": "none"}, "notes_on_the_results": {"notes": ["The remaining notes are on the crystal's structure and ground state.", "The crystal lies 82 meV per atom above another structure of this formula, one from the Materials Project in space group I4/mcm."]}, "run_times": {"this_property": ["The learned potential PET-OMat, first guess at the structure, which DFT may not use (10 atoms): 10 s on 4 vCPUs (AMD EPYC).", "The learned potential PET-OMat, screening and relaxations of candidate slabs, 3 runs (at most 128 atoms): from 73 s (1 face) to 5.7 min (13 faces) on 16 vCPUs (AMD EPYC), summing to 10 min.", "r²SCAN relaxation in a fixed cell, 5 runs (cell with vacuum): from 9 s (20 atoms, 15 k-points, 6 steps) to 34 s (60 atoms, 9 k-points, 7 steps) on 16 vCPUs (AMD EPYC), summing to 91 s.", "r²SCAN single point, 6 runs: from 7 s (10 atoms, 90 k-points) to 34 s (40 atoms, 4 k-points, cell with vacuum) on 4 vCPUs (AMD EPYC), summing to 99 s.", "r²SCAN single point, 4 runs (cell with vacuum): from 12 s (30 atoms, 18 k-points) to 21 s (60 atoms, 9 k-points) on 16 vCPUs (AMD EPYC), summing to 63 s.", "r²SCAN single point with band energies, 2 runs (cell with vacuum): 27 s (30 atoms, 24 k-points, bands at 33 k-points) and 44 s (60 atoms, 9 k-points, bands at 20 k-points) on 16 vCPUs (AMD EPYC).", "r²SCAN single point with band energies, 2 runs (10 atoms, bands at 1 k-point): 7 s (36 k-points) and 7 s (50 k-points) on 4 vCPUs (AMD EPYC).", "HSE06 single point with band energies (10 atoms, 36 k-points, bands at 5 k-points): 12 s on 16 vCPUs (AMD EPYC).", "HSE06 single point, 2 runs (cell with vacuum): 21 s (20 atoms, 12 k-points) and 35 s (40 atoms, 4 k-points) on 16 vCPUs (AMD EPYC).", "Together these used 4.2 vCPU-hours.", "These runs were for 3 cuts of its faces together."]}}